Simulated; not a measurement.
{"material": "amorphous SiO₂/largely crystalline HfO₂ with an oxide layer of 50% Tc and 50% Yb", "family": "dipole layers between amorphous silica and largely crystalline hafnia", "design": {"dopant": "Tc", "codopant": "Yb", "share": 50}, "added_cations_1e14_per_cm2": {"Tc": 3.63, "Yb": 3.63}, "method": "Learned potentials made this structure. NEP89 quenched the two films, and PET-MAD relaxed them, and then, with every mass set to 25 u, melted the middle of the stack at 5000 K, held it at 3200 K for 4.5 ps, cooled it to 1400 K in 9 ps and then to 100 K, and relaxed it. r²SCAN in VASP at 420 eV (PAW, Γ point, dipole correction) then relaxed it for up to 12 steps, towards 0.12 eV/Å. Atoms tagged 0 stayed where the potentials put them, and those tagged 2 moved as one body. A threshold shift is the vacuum step of a blank, which is the same stack with a layer of HfO₂, less this stack's. The learned potential is poor for open 4f shells, so it melted Lu in place of Yb, and only the DFT relaxation tells the two apart. There Yb is trivalent, with its 4f electrons held in the core, so their levels are left out of the gap. In trials with Tc alone, no chain of bonds joined the silica to the hafnia in 8 of 11 cells. The shift of such a cell is that of two separate faces with the oxide between them, and not of a bonded gate stack. Our DFT code has no PAW file of Eu, Gd or Yb with 4f in the core, so VASP calculated these cells. The undoped ones are our DFT code's.", "check_against_measurements": "This method missed its check: for six elements, differences between mean shifts were 0.32 V off, where 0.25 was allowed and predicting no change gives 0.44. That supports a large change's direction, and not its size. The other quantities are unchecked. No measured shift was compared for Tc. No measured shift was compared for Yb.", "limits": "There is no silicon channel, gate metal or fixed charge, and the layer was put at the interface by hand. The potentials have no explicit long-range electrostatics. PET-MAD's energies favour large dipoles more than r²SCAN's do, so it probably exaggerates differences between layers. The slab's free faces can set its gap. The melt's height is fixed by an assumed volume for each oxide, which the added thickness mostly repeats.", "note": "This is one small glass. Its step scatters from glass to glass by 0.6 to 1.2 V, depending on the layer, so only the mean of many is a prediction. A state's shares are of its weight inside VASP's PAW spheres, and another division would give other shares.", "zero_of_the_shifts": "The blank only adds HfO₂ to HfO₂, which should shift nothing, yet its vacuum step lies 0.26 ± 0.05 V from that of the stack with no layer, for an unknown cause. So the zero of these shifts is unsure by about that much, and those from the blank were mostly more negative than the measured ones.", "r2SCAN": {"vacuum_step_hafnia_less_silica_eV": -2.379, "slab_gap_eV": 0.424, "highest_filled_state_shares": {"Si": 0.01, "O": 0.97, "Hf": 0.0, "Tc": 0.0, "Yb": 0.01}, "lowest_empty_state_shares": {"Si": 0.0, "O": 0.32, "Hf": 0.02, "Tc": 0.6, "Yb": 0.06}, "threshold_shift_V": 1.132, "largest_force_left_eV_per_angstrom": 0.281, "dopants": {"Tc": {"effective_coordination_number": 3.98, "oxygen_bond_angstrom": 1.726, "share_of_its_oxygens_on_Si": 0.06, "share_of_its_oxygens_on_Hf": 0.41}, "Yb": {"effective_coordination_number": 5.13, "oxygen_bond_angstrom": 2.187, "share_of_its_oxygens_on_Si": 0.42, "share_of_its_oxygens_on_Hf": 0.42}}, "Si_O_Si_bridges": 43, "oxygens_on_one_Si": 10, "O_O_bonds": 0}, "structure_from_the_learned_potentials": {"cell_angstrom": [10.5, 10.5, 31.0], "elements": "Si O O O O O O Si O Si O O Si O Si Si O O O O O O O Si O Si Si Si O Si O O Si O Si O O O Si Si O O O O O O Si Si O O O O O O Si Si O O O O O Si Si O O O O Si O Si O Si Hf O O Hf O O Hf Hf Hf O O Hf O O Hf O O O O O O Hf Hf O O Hf O O O O O O O O Hf O O Hf O O Hf Hf O O Hf O O O O O O Hf O Hf O O O Hf O O O Hf Hf Hf Hf O O O O O Hf Hf O Tc O O O Yb O O O O O O O Tc Yb O O O Tc Yb O O O O Yb O O Tc", "tags": "1110101010101110100110010101011000111110100101100001110011010011010000012111122211122211212122121112111211122212212212112221211112122121212122221111111111111111111111111111", "positions_angstrom": [[5.467, 2.14, 14.208], [2.043, 10.161, 11.524], [10.254, 3.753, 11.844], [4.388, 4.452, 6.263], [4.323, 5.498, 12.727], [7.135, 4.186, 6.196], [2.044, 2.276, 11.985], [8.097, 5.47, 6.571], [6.04, 2.204, 12.696], [2.338, 1.19, 6.007], [6.284, 1.332, 10.041], [5.652, 2.505, 7.64], [5.472, 7.189, 9.806], [5.616, 8.476, 10.78], [8.906, 4.697, 11.666], [0.326, 8.301, 8.632], [8.151, 8.292, 11.79], [5.387, 7.601, 8.241], [7.51, 8.94, 7.174], [6.688, 10.279, 12.238], [2.158, 4.862, 11.255], [2.685, 3.723, 7.975], [7.8, 0.941, 7.765], [1.237, 3.509, 11.214], [9.202, 10.196, 5.619], [5.866, 0.993, 11.594], [0.176, 9.542, 5.95], [3.341, 5.984, 11.562], [9.549, 5.746, 5.87], [2.85, 1.041, 11.275], [9.548, 6.104, 11.132], [5.148, 8.707, 5.979], [6.307, 1.23, 8.412], [0.181, 9.492, 7.564], [1.692, 8.6, 11.229], [6.905, 6.441, 10.094], [9.502, 8.209, 9.544], [4.198, 6.267, 10.182], [7.374, 5.108, 9.311], [5.132, 10.328, 6.235], [7.913, 4.924, 12.891], [1.743, 5.409, 6.035], [5.978, 4.854, 8.477], [2.66, 7.466, 11.852], [0.517, 6.892, 7.842], [3.218, 1.541, 9.754], [3.545, 7.168, 16.37], [0.481, 6.482, 6.268], [0.49, 7.967, 5.482], [2.345, 2.781, 5.55], [3.814, 0.568, 5.69], [6.157, 7.782, 13.328], [1.614, 8.492, 9.596], [4.945, 6.409, 16.017], [2.765, 4.144, 6.405], [6.256, 7.944, 6.91], [8.006, 4.093, 10.392], [3.372, 8.634, 15.779], [8.501, 5.274, 8.147], [4.308, 0.666, 11.813], [6.557, 0.323, 5.572], [7.849, 10.387, 6.503], [6.614, 8.656, 12.087], [0.224, 8.35, 11.856], [1.267, 0.123, 5.378], [1.067, 2.903, 9.69], [5.297, 0.058, 7.861], [2.272, 2.344, 8.72], [1.971, 1.234, 7.591], [5.749, 4.013, 7.086], [7.004, 6.656, 6.291], [9.44, 7.708, 11.1], [10.044, 2.252, 25.187], [4.663, 7.544, 21.717], [1.426, 1.872, 16.029], [8.43, 4.043, 20.39], [3.051, 7.152, 17.988], [3.646, 4.001, 25.614], [2.204, 7.5, 24.092], [4.795, 5.749, 25.18], [3.249, 3.968, 20.226], [2.542, 5.827, 16.005], [1.964, 7.422, 21.907], [10.043, 5.752, 25.196], [6.044, 5.75, 23.595], [6.086, 0.499, 25.561], [0.501, 2.242, 21.446], [1.915, 3.972, 21.837], [8.895, 7.503, 25.622], [1.724, 5.765, 19.823], [8.898, 0.508, 25.622], [9.575, 5.763, 20.038], [8.896, 4.0, 25.617], [4.793, 9.247, 25.186], [0.709, 9.254, 21.521], [0.794, 9.245, 23.61], [7.246, 0.614, 21.899], [5.789, 9.255, 21.45], [4.724, 0.457, 21.691], [0.838, 4.003, 25.56], [7.193, 7.456, 21.941], [4.32, 2.314, 19.973], [3.039, 4.09, 18.079], [3.322, 9.248, 23.798], [9.905, 7.699, 21.496], [0.923, 9.449, 16.654], [0.512, 5.793, 21.487], [8.574, 2.253, 23.798], [0.838, 0.502, 25.56], [7.46, 7.502, 24.089], [9.916, 0.281, 21.238], [3.646, 7.5, 25.613], [10.045, 9.251, 25.197], [5.692, 5.749, 21.531], [8.573, 9.254, 23.811], [3.318, 5.75, 23.797], [8.242, 0.679, 20.132], [0.801, 2.251, 23.605], [7.176, 4.002, 21.98], [1.883, 0.566, 21.919], [0.792, 5.755, 23.608], [3.325, 2.249, 23.804], [6.087, 4.007, 25.561], [5.712, 2.255, 21.496], [3.647, 0.498, 25.617], [3.272, 7.563, 20.135], [1.869, 9.136, 19.938], [4.273, 5.731, 20.032], [6.612, 1.11, 15.09], [7.461, 0.503, 24.094], [7.064, 5.725, 20.039], [8.572, 5.753, 23.807], [6.086, 7.496, 25.556], [1.605, 5.503, 17.806], [7.458, 4.003, 24.088], [8.301, 7.421, 20.233], [4.793, 2.25, 25.193], [7.536, 0.423, 17.916], [6.047, 2.256, 23.61], [0.534, 3.696, 17.731], [0.837, 7.502, 25.57], [6.047, 9.246, 23.603], [2.208, 4.0, 24.088], [2.21, 0.499, 24.09], [7.053, 2.353, 19.946], [10.1, 8.518, 17.21], [7.361, 9.277, 20.093], [8.023, 2.815, 16.665], [5.387, 2.169, 17.295], [3.22, 0.454, 20.079], [4.492, 9.164, 19.81], [8.576, 4.585, 18.142], [7.593, 5.65, 15.804], [5.887, 4.766, 17.824], [9.512, 2.36, 20.02], [5.531, 3.649, 14.797], [2.695, 0.887, 17.879], [6.907, 1.582, 16.791], [6.153, 5.744, 13.721], [4.638, 3.998, 21.804], [10.339, 0.998, 18.03], [0.043, 6.813, 17.145], [7.366, 5.593, 17.482], [4.302, 4.38, 16.366], [8.846, 8.843, 16.16], [1.683, 2.321, 19.754], [9.669, 8.849, 18.876], [4.118, 1.405, 14.694], [2.884, 0.153, 15.822], [7.668, 7.218, 18.066], [9.914, 4.025, 21.818], [1.154, 1.999, 17.767]]}, "structure_after_r2SCAN": {"cell_angstrom": [10.5, 10.5, 31.0], "elements": "Si O O O O O O Si O Si O O Si O Si Si O O O O O O O Si O Si Si Si O Si O O Si O Si O O O Si Si O O O O O O Si Si O O O O O O Si Si O O O O O Si Si O O O O Si O Si O Si Hf O O Hf O O Hf Hf Hf O O Hf O O Hf O O O O O O Hf Hf O O Hf O O O O O O O O Hf O O Hf O O Hf Hf O O Hf O O O O O O Hf O Hf O O O Hf O O O Hf Hf Hf Hf O O O O O Hf Hf O Tc O O O Yb O O O O O O O Tc Yb O O O Tc Yb O O O O Yb O O Tc", "tags": "1110101010101110100110010101011000111110100101100001110011010011010000012111122211122211212122121112111211122212212212112221211112122121212122221111111111111111111111111111", "positions_angstrom": [[5.876, 2.531, 14.112], [2.234, 10.147, 11.532], [10.317, 3.82, 11.85], [4.388, 4.452, 6.263], [4.381, 5.607, 12.783], [7.135, 4.186, 6.196], [2.041, 2.265, 12.007], [8.097, 5.47, 6.571], [6.29, 2.449, 12.565], [2.338, 1.19, 6.007], [6.309, 1.442, 10.015], [5.652, 2.505, 7.64], [5.5, 7.262, 9.808], [5.696, 8.614, 10.692], [9.0, 4.794, 11.645], [0.326, 8.301, 8.632], [8.151, 8.296, 11.806], [5.387, 7.601, 8.241], [7.51, 8.94, 7.174], [6.809, 10.457, 12.163], [2.259, 4.842, 11.288], [2.685, 3.723, 7.975], [7.8, 0.941, 7.765], [1.287, 3.527, 11.22], [9.202, 10.196, 5.619], [5.96, 1.177, 11.572], [0.176, 9.542, 5.95], [3.372, 6.026, 11.605], [9.549, 5.746, 5.87], [2.93, 1.086, 11.29], [9.659, 6.192, 11.109], [5.148, 8.707, 5.979], [6.307, 1.23, 8.412], [0.181, 9.492, 7.564], [1.718, 8.633, 11.235], [6.905, 6.464, 10.11], [9.502, 8.279, 9.55], [4.231, 6.37, 10.251], [7.374, 5.128, 9.313], [5.132, 10.328, 6.235], [8.06, 5.085, 12.896], [1.743, 5.409, 6.035], [5.978, 4.854, 8.477], [2.606, 7.459, 11.901], [0.517, 6.892, 7.842], [3.241, 1.562, 9.76], [3.909, 7.637, 16.093], [0.481, 6.482, 6.268], [0.49, 7.967, 5.482], [2.345, 2.781, 5.55], [3.814, 0.568, 5.69], [6.08, 8.089, 13.28], [1.61, 8.494, 9.613], [5.222, 6.8, 15.622], [2.765, 4.144, 6.405], [6.256, 7.944, 6.91], [8.054, 4.167, 10.423], [3.724, 9.128, 15.578], [8.501, 5.274, 8.147], [4.403, 0.914, 11.902], [6.557, 0.323, 5.572], [7.849, 10.387, 6.503], [6.65, 8.847, 12.015], [0.228, 8.5, 11.866], [1.267, 0.123, 5.378], [1.085, 2.912, 9.708], [5.297, 0.058, 7.861], [2.272, 2.344, 8.72], [1.971, 1.234, 7.591], [5.749, 4.013, 7.086], [7.004, 6.656, 6.291], [9.474, 7.793, 11.101], [10.537, 2.878, 24.929], [5.161, 8.163, 21.472], [2.07, 2.731, 15.873], [8.921, 4.638, 20.147], [3.527, 7.649, 17.752], [4.139, 4.627, 25.356], [2.696, 8.126, 23.834], [5.287, 6.375, 24.922], [3.736, 4.585, 20.043], [2.823, 6.343, 15.829], [2.455, 8.053, 21.665], [10.535, 6.377, 24.938], [6.537, 6.376, 23.337], [6.579, 1.125, 25.304], [0.988, 2.852, 21.222], [2.411, 4.588, 21.62], [9.387, 8.129, 25.365], [2.217, 6.38, 19.624], [9.39, 1.134, 25.364], [10.055, 6.365, 19.748], [9.388, 4.626, 25.36], [5.285, 9.873, 24.928], [1.226, 9.871, 21.276], [1.286, 9.871, 23.353], [7.741, 1.21, 21.68], [6.295, 9.867, 21.202], [5.235, 1.066, 21.427], [1.33, 4.629, 25.302], [7.693, 8.068, 21.685], [4.816, 2.95, 19.748], [3.353, 4.58, 17.862], [3.814, 9.874, 23.54], [10.414, 8.321, 21.189], [1.224, 10.101, 16.328], [0.977, 6.425, 21.238], [9.066, 2.879, 23.54], [1.33, 1.128, 25.302], [7.952, 8.128, 23.831], [10.422, 0.875, 21.0], [4.138, 8.126, 25.355], [10.537, 9.877, 24.94], [6.18, 6.363, 21.294], [9.065, 9.88, 23.553], [3.811, 6.376, 23.539], [8.748, 1.289, 19.933], [1.293, 2.876, 23.347], [7.67, 4.637, 21.736], [2.381, 1.173, 21.672], [1.285, 6.38, 23.351], [3.817, 2.875, 23.546], [6.579, 4.632, 25.303], [6.202, 2.87, 21.261], [4.139, 1.124, 25.359], [3.774, 8.17, 19.905], [2.375, 9.738, 19.682], [4.745, 6.338, 19.825], [7.117, 1.614, 14.959], [7.953, 1.129, 23.836], [7.536, 6.337, 19.795], [9.064, 6.379, 23.55], [6.578, 8.122, 25.298], [1.976, 6.135, 17.64], [7.95, 4.629, 23.831], [8.786, 8.028, 19.975], [5.285, 2.876, 24.935], [8.274, 1.118, 17.699], [6.539, 2.882, 23.352], [0.884, 4.362, 17.644], [1.329, 8.128, 25.312], [6.54, 9.872, 23.346], [2.701, 4.625, 23.83], [2.702, 1.125, 23.832], [7.557, 2.944, 19.758], [10.449, 9.117, 16.904], [7.864, 9.892, 19.847], [8.942, 3.291, 16.126], [6.376, 3.071, 17.151], [3.729, 1.064, 19.835], [4.995, 9.757, 19.567], [8.776, 4.952, 17.954], [7.886, 6.141, 15.679], [6.106, 5.593, 17.645], [10.008, 2.956, 19.818], [5.926, 4.042, 14.677], [3.225, 1.528, 17.683], [7.708, 2.248, 16.513], [6.305, 6.054, 13.566], [5.135, 4.614, 21.579], [11.004, 1.696, 17.793], [0.471, 7.442, 16.885], [7.7, 6.149, 17.348], [4.604, 4.828, 16.128], [9.166, 9.392, 15.888], [2.191, 2.943, 19.567], [10.122, 9.479, 18.57], [4.571, 1.821, 14.709], [3.239, 0.63, 15.708], [8.198, 7.765, 17.851], [10.423, 4.658, 21.553], [1.742, 2.79, 17.578]]}, "run_times": ["melt and quench of 2 cells with the learned potential PET-MAD, 64 runs (172 atoms): 3,918 to 6,129 s each on 4 vCPUs (AMD EPYC).", "r²SCAN relaxation in VASP, 125 runs (172 atoms): 1,512 to 23,569 s each on 16 vCPUs (AMD EPYC, Intel Xeon).", "HSE06 single point in VASP, 4 runs (172 atoms): 1,584 to 2,868 s each on 16 vCPUs (AMD EPYC).", "r²SCAN relaxation in VASP, with no result as it passed its time limit, 2 runs: 24,004 s each on 16 vCPUs (AMD EPYC)."]}